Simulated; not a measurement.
{"formula": "Ba2Pt4AgGa3", "space_group": "P-4m2", "property": "Bader charges", "method": {"name": "r²SCAN, with Bader's analysis of the density", "program": "our DFT code", "known_error": "In our tests on over 100 crystals, our DFT code's and VASP's mean charges of an element differed by 0.01 e in the median, and by about 0.3 e at most, in perchlorates, where our DFT code's match a calculation with all the electrons."}, "notes": ["Sites are numbered by element in the order of the structure's list, and are given only where an element's atoms differ by 0.05 e or more.", "A Bader charge is not an oxidation state: in a salt it's usually smaller, and in an alloy it also counts how the atoms share the space.", "Our own script averages the atoms' charges, and gives any maximum of the density on a bond between two like atoms of a non-metal or metalloid to those atoms.", "Electrons between the atoms, as in an electride, count as an atom's unless the density has a maximum there.", "The values leave out spin–orbit coupling."], "structure": {"cell": {"a": 4.508, "c": 10.49}, "sites": [["Ba", "2g", 0, 0.5, 0.2484], ["Pt", "1a", 0, 0, 0], ["Pt", "1b", 0.5, 0.5, 0], ["Pt", "2g", 0, 0.5, 0.6433], ["Ag", "1c", 0.5, 0.5, 0.5], ["Ga", "1d", 0, 0, 0.5], ["Ga", "2g", 0, 0.5, 0.8855]], "relaxed_in": "r²SCAN", "starting_structure": "a calculated one from the Alexandria database"}, "values": {"mean_charges_e": {"Ba": 1.32, "Pt": -1.03, "Ag": -0.04, "Ga": 0.5}, "charges_of_unlike_sites_e": {"Pt1": -0.95, "Pt2": -0.93, "Pt3": -1.11, "Ga1": 0.39, "Ga2": 0.56}, "mean_basin_volumes_Å3": {"Ba": 23.9, "Pt": 25.2, "Ag": 19.1, "Ga": 15.1}}, "ground_state": {"method": "r²SCAN", "program": "our DFT code", "energy_above_hull_meV_per_atom": 64, "magnetic_order": "none"}, "run_times": {"this_property": ["Our DFT code, r²SCAN single point with Bader charges (10 atoms, 432 k-points): 38 s on 4 vCPUs (AMD EPYC)."]}}